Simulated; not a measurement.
{"formula": "Sc6SeS3", "space_group": "P2_1/m", "property": "magnetic ground state among collinear orders", "method": {"name": "r²SCAN", "program": "dft", "known_error": "On metals with no moment on V to Ni or in an f shell in our tests, it told rightly whether a magnet has a net moment or is an antiferromagnet in 4 of 7, gave moments to 7 of 18 that have no magnetic order, and made weak magnets' moments several times too large. Its competing phases and elements may have used one too. Put on one zero, their energies agreed within 0.13 meV per atom in nine of ten, but about one magnetic run in fifty ended in another state."}, "notes": ["The moments are spins alone, and a site's is that within a sphere whose radius is about 0.4 of its atom's shortest bond.", "A label such as Sc4 counts that element's sites, in the structure's order.", "The polarisation is averaged over about 0.1 eV."], "caution": "Some of these results are doubtful; see the notes after them.", "structure": {"cell": {"a": 10.696, "b": 3.619, "c": 11.145, "beta": 114.48}, "sites": [["Sc", "2e", 0.0323, 0.25, 0.3982], ["Sc", "2e", 0.2513, 0.25, 0.7647], ["Sc", "2e", 0.407, 0.25, 0.5674], ["Sc", "2e", 0.4356, 0.25, 0.1212], ["Sc", "2e", 0.7714, 0.25, 0.7301], ["Sc", "2e", 0.8911, 0.25, 0.0522], ["Se", "2e", 0.7897, 0.25, 0.4348], ["S", "2e", 0.0228, 0.25, 0.7753], ["S", "2e", 0.4128, 0.25, 0.3411], ["S", "2e", 0.652, 0.25, 0.0605]], "relaxed_in": "r²SCAN", "starting_structure": "a calculated one from the Alexandria database"}, "values": {"magnetic_order": "ferromagnetic", "kind_of_order_is_decided_in_this_method": false, "net_moment_μB_per_formula_unit": 0.66, "magnetisation_T": 0.039, "site_moments_μB": {"Sc4": 0.05, "Sc5": 0.11, "Sc6": 0.14}, "spin_polarisation_at_fermi_level_percent": 15, "list_of_orders": [{"order": "parallel spins", "energy_meV_per_magnetic_atom": 0}, {"order": "no moments", "energy_meV_per_magnetic_atom": 9.9}]}, "ground_state": {"method": "r²SCAN", "program": "dft", "energy_above_hull_meV_per_atom": 65}, "notes_on_the_results": {"notes": ["By their coarse meshes of k-points, the list's energies can be several meV off.", "The magnetic order is undecided, since a rougher run with opposed spins, which are slight within the atomic spheres, ended near or below parallel spins and wasn't followed up. The values are for the lowest of the other states. DFT often gives a metal weak moments that the real one lacks, so this one's may not be real.", "No state is clearly lower than this one, of those found from seven collinear starts. The list's distances and energies, per magnetic atom, are from rougher runs with fewer k-points, on the structure relaxed from parallel spins. With the two compared states relaxed and with the full k-points, the best other state lies 8.1 meV per magnetic atom higher. One rougher run, whose opposed spins are slight within the atomic spheres, ended 0.5 meV per magnetic atom below parallel spins, and isn't counted among the other states. So their lead may be smaller. The atoms that count as magnetic here are 1/3 of the Sc."]}}